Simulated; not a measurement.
{"formula": "CoSn", "space_group": "P6/mmm", "property": "a calculation that gave no result", "of": {"calculation": "a search for hops in a learned potential", "settings": {"ion": "Co", "by": "vacancy"}}, "method": {"name": "a search for hops in a learned potential, for the crystal as relaxed in r²SCAN", "program": "UPET 0.3.1, and the DFT code"}, "notes": ["The remaining notes are on the crystal's structure and ground state.", "r²SCAN puts the magnetic metals Cr, Fe and Co too low in energy beside many of their compounds, so one that has been made can seem unstable, most of all where that element is among its competing phases. r²SCAN puts grey tin, the reference for Sn, about 0.1 eV per atom too far below white tin, the metal (against the real difference in Mehl et al., arXiv:2010.07168). So a metal's formation energy can be about 0.1 eV too high for each Sn atom, as our fit to measured intermetallics also finds, with a wide scatter. That changes its energy above the hull only where elemental Sn is a competing phase.", "r²SCAN can give a metal moments that are too large, or that the real one lacks, and can choose the wrong order."], "caution": "The crystal's structure or ground state is in some doubt; see the notes after the results.", "structure": {"cell": {"a": 5.256, "c": 4.291}, "sites": [["Co", "3f", 0.5, 0, 0], ["Sn", "1a", 0, 0, 0], ["Sn", "2d", "1/3", "2/3", 0.5]], "relaxed_in": "r²SCAN", "starting_structure": "a calculated one from the Materials Project"}, "ground_state": {"method": "r²SCAN", "program": "dft", "energy_above_hull_meV_per_atom": 52, "magnetic_order": "antiferromagnetic"}, "notes_on_the_results": {"notes": ["No barrier is given for Co by vacancies in all three directions, since the lowest path that was found between Co's own sites needs a hop of 5.03 Å, while Sn's lie 2.63 Å from them, so that a cycle of jumps through those, which isn't tried, may be lower. So DFT had no sound path to calculate. The search ran in the learned potential PET-OMat, in a supercell of 96 atoms that repeats every 10.5 Å, with the crystal's lattice held. The vacancy and its saddles were then relaxed again in a cell of 288 atoms (18.2 Å), whose energies are given. Energies are counted from the vacancy's lowest form. The hops are one of 2.63 Å along a, with its saddle at 1.62 eV; one of 5.26 Å along a, at 2.47 eV; one of 5.03 Å along ⟨102⟩, at 2.58 eV; one of 4.29 Å along c, at 2.60 eV. As the potential relaxes them, without DFT, the hops that it followed to a saddle cross the crystal in all three directions at 2.58 eV, which fails a check and may be far off. That figure doesn't count as a value. Every barrier, place, length and energy here, but the perfect crystal's, comes from structures that the learned potential relaxed and DFT didn't. For such a defect a potential can be much farther from DFT than for a simple ion in a salt. In the supercell the potential has 1.60 eV for the saddle that limits its own easiest path, and on the same structures, with no atom moved, a second potential, MACE-MPA-0, has 1.54 eV.", "The remaining notes are on the crystal's structure and ground state.", "Learned potentials relaxed some other structures of this formula and put them higher, and DFT didn't calculate them, so one may still be lower.", "A non-collinear magnetic order, of which none was calculated, is likely to be lower.", "In its magnetic order, a distortion strains the crystal by up to 1.7% and shifts atoms by up to 0.02 Å, which is averaged out in the structure that is given."]}, "run_times": {"this_calculation": ["The learned potential PET-OMat, relaxations and nudged elastic bands for a vacancy's hops, then single points of the smaller cell in MACE-MPA-0 (95 atoms, at least 4 paths, minima and saddles relaxed again with 287 atoms): 20 min on 16 vCPUs (AMD EPYC)."]}}